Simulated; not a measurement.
{"material": "amorphous La₀.₈Be₀.₂O₁.₀₂N₀.₂₅ on monolayer WS₂", "family": "amorphous insulators on monolayer channels", "design": {"channel": "WS2", "host": "La", "guest": "Be", "share": 0.2, "nitrogen": 0.2}, "what": "one periodic stack of amorphous La₀.₈Be₀.₂O₁.₀₂N₀.₂₅ and monolayer WS₂, with two interfaces", "formula": "Be10La39W12H8N13O53S24", "method": "A stack is periodic, with one perfect trigonal prismatic sheet of 12 formula units between the two faces of a film of the insulator. The film was melted and quenched alone by the learned potential PET-MAD, with every mass set to 25 u, and four hydrogens on each face, which extra anions balance (two H₂O in an oxide). Restraints kept it within 21 Å, the anions apart, and each hydrogen on an anion near its face. That potential, with D3's dispersion, laid the sheet on the film and set the stack's height. Then r²SCAN+rVV10 relaxed its atoms for up to about eight steps at Γ, and r²SCAN at one other k-point lined up the sheet and the film's middle by the potentials at their atoms. The insulator's edges are medians over 6 cells of the glass alone, which PET-MAD quenched and r²SCAN relaxed. They are from PBE0 with 1/ε∞ of exact exchange, in one snapshot of PET-MAD's zero-point and 300 K vibrations. The sheet is cut from the 2H crystal, as r²SCAN+rVV10 relaxes that. Its edges are the free sheet's in HSE06, each moved as spin–orbit coupling moves r²SCAN's. The code is our DFT code, but for the crystal, the spin–orbit shifts and the glass's ε∞, which are VASP's.", "check_against_measurements": {"summary": "This method failed its check, against 20 barriers for holes by photoemission on MoS₂ and WS₂ of one or more layers. A change of insulator was 1.31 eV off (root mean square), where 0.5 was allowed and predicting no change gives 1.28. The values were 1.0 eV off, and the worst, one each of TiO₂ and ZnO, 2.5 eV. Three changes of channel on silica were 0.95 eV off, against 0.57. Six conduction edges by internal photoemission were from 0.4 eV too low to 1.4 eV too high. These figures are from before hydrogen was tethered to the anions in the melt. The channel's gap, which the barrier for electrons subtracts, is unchecked, as are the density, the permittivity and the bonds.", "properties": {}}, "caveats": ["The barriers rest on the dipoles of the film's faces, which the potential and the assumed amount of hydrogen set, and the standard errors leave that out. The potential feels no long-range field, and nothing keeps a film unpolarised. So a stack's barriers are for the film's middle, between faces whose own can differ by 2 eV. An insulator that is grown on a sheet may meet it quite differently, and its screening of the sheet's gap isn't included.", "A stack has a gap if r²SCAN gives it over 0.3 eV at its one k-point. The others are averaged in, and the mean is unsound if they are the majority.", "By our own rule, a cell is partly crystallised if its cations' strongest Bragg peak is over half a perfect crystal's. Glassy ones have 0.15 to 0.4 of it, and some lie between.", "The hybrid's gaps of these glasses can miss those of real films by about 2 eV either way. Silica's is 9.9 eV against a measured 8.9 (Afanas'ev and Stesmans, 2000).", "The quick quench leaves defects in some films, such as molecules of water, or silicon with under four anions."], "this_stack": {"electron_barrier_ev": null, "hole_barrier_ev": null, "r2scan_gap_at_one_k_point_ev": 0.129}, "mean_of_all_stacks": {"electron_barrier_ev": null, "hole_barrier_ev": null, "percent_with_a_gap": 6.25}, "partly_crystallised": false, "strongest_bragg_peak_of_the_cations": 0.307, "closest_pair_across_without_hydrogen": {"atoms": "S–O", "angstrom": 3.0}, "hydrogens_on_no_anion": 0, "oxygens_with_two_or_more_hydrogens": 0, "quench_ps": 15.6, "structure_from_learned_potential": {"lattice_angstrom": [[10.97, 0.0, 0.0], [-5.485, 9.5, 0.0], [0.0, 0.0, 25.287]], "sites_fractional": [["W", 0.1268, 0.6216, 0.0528], ["S", 0.7973, 0.2899, 0.9902], ["S", 0.7939, 0.2916, 0.1144], ["W", 0.296, 0.959, 0.0513], ["S", 0.9632, 0.6231, 0.9896], ["S", 0.961, 0.6248, 0.1135], ["W", 0.1292, 0.124, 0.0518], ["S", 0.796, 0.7923, 0.9891], ["S", 0.7953, 0.7893, 0.1126], ["W", 0.2948, 0.4564, 0.053], ["S", 0.9632, 0.1256, 0.9906], ["S", 0.9629, 0.1225, 0.1146], ["W", 0.4642, 0.7912, 0.052], ["S", 0.1266, 0.4544, 0.9924], ["S", 0.1291, 0.4573, 0.1159], ["W", 0.4626, 0.2904, 0.0512], ["S", 0.13, 0.9589, 0.9893], ["S", 0.1274, 0.9553, 0.1128], ["W", 0.6294, 0.6245, 0.0504], ["S", 0.2957, 0.2917, 0.99], ["S", 0.2969, 0.2896, 0.1134], ["W", 0.796, 0.9578, 0.0519], ["S", 0.4591, 0.6214, 0.9907], ["S", 0.4647, 0.6248, 0.1134], ["W", 0.6295, 0.1243, 0.0517], ["S", 0.2935, 0.7895, 0.9911], ["S", 0.2965, 0.7909, 0.1121], ["W", 0.7965, 0.4571, 0.0512], ["S", 0.463, 0.1242, 0.9892], ["S", 0.4625, 0.124, 0.1133], ["W", 0.9623, 0.7901, 0.0508], ["S", 0.6291, 0.4568, 0.9889], ["S", 0.63, 0.4595, 0.1119], ["W", 0.9615, 0.2897, 0.0537], ["S", 0.6298, 0.958, 0.9896], ["S", 0.6295, 0.9578, 0.1138], ["O", 0.5316, 0.3362, 0.2243], ["O", 0.6299, 0.3305, 0.5222], ["O", 0.7831, 0.8054, 0.4483], ["La", 0.1776, 0.06, 0.5082], ["N", 0.219, 0.6195, 0.2782], ["Be", 0.8356, 0.078, 0.5325], ["Be", 0.6768, 0.02, 0.4092], ["O", 0.9816, 0.8073, 0.8737], ["La", 0.7939, 0.749, 0.8027], ["La", 0.0364, 0.0674, 0.7351], ["La", 0.1104, 0.2453, 0.3973], ["O", 0.254, 0.0938, 0.2261], ["La", 0.4315, 0.77, 0.8871], ["O", 0.3563, 0.4168, 0.3797], ["La", 0.3577, 0.639, 0.359], ["O", 0.8387, 0.0699, 0.416], ["La", 0.6496, 0.9241, 0.2828], ["La", 0.4966, 0.4304, 0.5613], ["O", 0.7656, 0.5161, 0.8358], ["O", 0.315, 0.5724, 0.4533], ["O", 0.0412, 0.0113, 0.4277], ["O", 0.3753, 0.0725, 0.4677], ["La", 0.3869, 0.8217, 0.7528], ["O", 0.2514, 0.2324, 0.8354], ["La", 0.0277, 0.7549, 0.6233], ["O", 0.8559, 0.5116, 0.6623], ["La", 0.2264, 0.9981, 0.8344], ["O", 0.516, 0.2564, 0.349], ["N", 0.5499, 0.841, 0.6805], ["La", 0.0288, 0.6434, 0.3225], ["O", 0.0702, 0.8105, 0.5275], ["La", 0.8359, 0.6512, 0.4943], ["O", 0.0988, 0.8023, 0.2573], ["La", 0.452, 0.5211, 0.7], ["La", 0.7286, 0.4352, 0.7458], ["O", 0.9603, 0.8201, 0.3517], ["N", 0.0361, 0.8489, 0.7635], ["O", 0.2089, 0.748, 0.392], ["La", 0.1894, 0.6943, 0.4826], ["O", 0.5581, 0.9059, 0.8206], ["O", 0.6944, 0.9423, 0.5483], ["O", 0.9861, 0.5609, 0.7689], ["La", 0.0711, 0.3644, 0.2639], ["N", 0.3367, 0.0282, 0.7475], ["La", 0.6335, 0.6078, 0.2321], ["La", 0.021, 0.9532, 0.2673], ["O", 0.2863, 0.3001, 0.471], ["O", 0.5663, 0.6681, 0.3119], ["O", 0.568, 0.4014, 0.6515], ["La", 0.7176, 0.8048, 0.6248], ["N", 0.1704, 0.7526, 0.6982], ["Be", 0.1836, 0.9128, 0.718], ["N", 0.8216, 0.1882, 0.2514], ["N", 0.6398, 0.1845, 0.742], ["O", 0.9422, 0.3261, 0.8638], ["O", 0.7604, 0.4846, 0.4177], ["O", 0.2812, 0.5621, 0.7429], ["O", 0.7943, 0.8448, 0.2418], ["O", 0.8919, 0.0225, 0.6621], ["La", 0.7196, 0.6418, 0.3643], ["La", 0.0851, 0.2051, 0.6151], ["La", 0.5114, 0.3116, 0.4353], ["O", 0.4634, 0.6078, 0.6032], ["N", 0.4943, 0.0165, 0.2879], ["La", 0.3487, 0.2751, 0.2978], ["O", 0.6361, 0.1373, 0.4224], ["Be", 0.7264, 0.5468, 0.646], ["La", 0.5579, 0.0804, 0.5234], ["O", 0.8572, 0.9792, 0.7971], ["La", 0.0192, 0.5978, 0.8594], ["O", 0.9327, 0.2934, 0.6324], ["O", 0.5068, 0.0519, 0.615], ["La", 0.3213, 0.8713, 0.2302], ["O", 0.5957, 0.6616, 0.8733], ["O", 0.1167, 0.6013, 0.5981], ["La", 0.3902, 0.1583, 0.663], ["O", 0.9719, 0.2594, 0.7541], ["Be", 0.0795, 0.9507, 0.379], ["N", 0.2317, 0.5525, 0.8756], ["Be", 0.3668, 0.4591, 0.4478], ["Be", 0.3462, 0.6171, 0.2423], ["Be", 0.8797, 0.958, 0.4324], ["N", 0.549, 0.8642, 0.3949], ["La", 0.0641, 0.4869, 0.6941], ["La", 0.854, 0.3336, 0.4327], ["Be", 0.0547, 0.7162, 0.7465], ["O", 0.2531, 0.7995, 0.8426], ["O", 0.8182, 0.2094, 0.52], ["N", 0.7681, 0.6238, 0.5837], ["La", 0.5095, 0.3838, 0.8574], ["O", 0.2987, 0.2089, 0.5822], ["O", 0.2162, 0.0482, 0.3504], ["O", 0.9802, 0.0859, 0.5385], ["O", 0.4922, 0.1769, 0.8338], ["O", 0.1057, 0.201, 0.3075], ["O", 0.9605, 0.516, 0.4932], ["O", 0.4693, 0.7651, 0.2257], ["O", 0.5368, 0.534, 0.4698], ["La", 0.6723, 0.2828, 0.28], ["O", 0.4004, 0.8269, 0.526], ["O", 0.0183, 0.3916, 0.3608], ["La", 0.5573, 0.7631, 0.4796], ["O", 0.1455, 0.9833, 0.6643], ["Be", 0.4903, 0.1321, 0.7748], ["La", 0.1714, 0.3772, 0.8096], ["La", 0.4029, 0.9939, 0.3744], ["O", 0.5331, 0.4655, 0.7746], ["O", 0.7227, 0.6533, 0.6936], ["La", 0.8639, 0.4094, 0.5742], ["La", 0.3707, 0.7684, 0.6149], ["N", 0.7672, 0.5403, 0.2905], ["N", 0.3335, 0.4596, 0.2382], ["O", 0.2432, 0.2891, 0.6904], ["La", 0.7647, 0.1267, 0.8117], ["La", 0.7052, 0.092, 0.6693], ["H", 0.34, 0.4217, 0.202], ["H", 0.2532, 0.1309, 0.1917], ["H", 0.4757, 0.2708, 0.1971], ["H", 0.8042, 0.1603, 0.2122], ["H", 0.9538, 0.8149, 0.9092], ["H", 0.6439, 0.6807, 0.9069], ["H", 0.9511, 0.3145, 0.9012], ["H", 0.2229, 0.4845, 0.9051]]}, "structure_after_r2scan": {"lattice_angstrom": [[10.97, 0.0, 0.0], [-5.485, 9.5, 0.0], [0.0, 0.0, 25.287]], "sites_fractional": [["W", 0.1071, 0.5964, 0.0536], ["S", 0.7768, 0.2648, 0.9911], ["S", 0.7746, 0.2668, 0.116], ["W", 0.2767, 0.9339, 0.0534], ["S", 0.944, 0.5989, 0.9904], ["S", 0.942, 0.5988, 0.1156], ["W", 0.1101, 0.0993, 0.0536], ["S", 0.7785, 0.7686, 0.9909], ["S", 0.7765, 0.7645, 0.1144], ["W", 0.2754, 0.4339, 0.0534], ["S", 0.9434, 0.1002, 0.9918], ["S", 0.9431, 0.098, 0.1164], ["W", 0.4446, 0.7662, 0.053], ["S", 0.1061, 0.43, 0.9924], ["S", 0.109, 0.4322, 0.1169], ["W", 0.4423, 0.2651, 0.0527], ["S", 0.1119, 0.9349, 0.9913], ["S", 0.1083, 0.9307, 0.1155], ["W", 0.6098, 0.6005, 0.0516], ["S", 0.2755, 0.2667, 0.9911], ["S", 0.2775, 0.2679, 0.1145], ["W", 0.7767, 0.9329, 0.0537], ["S", 0.4407, 0.598, 0.9908], ["S", 0.4448, 0.6008, 0.1149], ["W", 0.6097, 0.1, 0.0534], ["S", 0.274, 0.7653, 0.9917], ["S", 0.2765, 0.7642, 0.114], ["W", 0.778, 0.4327, 0.0524], ["S", 0.4429, 0.0985, 0.9908], ["S", 0.4436, 0.0999, 0.1157], ["W", 0.9444, 0.7656, 0.0526], ["S", 0.6096, 0.4319, 0.9902], ["S", 0.6111, 0.4347, 0.1133], ["W", 0.9415, 0.2653, 0.0547], ["S", 0.6121, 0.9351, 0.9914], ["S", 0.6098, 0.9328, 0.1158], ["O", 0.5226, 0.3317, 0.2242], ["O", 0.6443, 0.3447, 0.5182], ["O", 0.7904, 0.8143, 0.4476], ["La", 0.1866, 0.067, 0.5076], ["N", 0.2215, 0.6337, 0.2764], ["Be", 0.8425, 0.0857, 0.5318], ["Be", 0.6843, 0.0265, 0.4064], ["O", 0.9854, 0.8126, 0.876], ["La", 0.8026, 0.7578, 0.8004], ["La", 0.0515, 0.0796, 0.7336], ["La", 0.1137, 0.2576, 0.4018], ["O", 0.2459, 0.0995, 0.2227], ["La", 0.4347, 0.7747, 0.8875], ["O", 0.364, 0.4229, 0.3798], ["La", 0.356, 0.6432, 0.3588], ["O", 0.845, 0.0776, 0.4159], ["La", 0.6437, 0.9248, 0.2789], ["La", 0.5078, 0.4409, 0.5612], ["O", 0.776, 0.5242, 0.8362], ["O", 0.3199, 0.5789, 0.4526], ["O", 0.0503, 0.0216, 0.4265], ["O", 0.3828, 0.0821, 0.4654], ["La", 0.4014, 0.8326, 0.7522], ["O", 0.2622, 0.2469, 0.8355], ["La", 0.0385, 0.7647, 0.6237], ["O", 0.8665, 0.5212, 0.6625], ["La", 0.2323, 0.0045, 0.8337], ["O", 0.5157, 0.2584, 0.348], ["N", 0.5617, 0.8514, 0.6808], ["La", 0.028, 0.6525, 0.3237], ["O", 0.0786, 0.8195, 0.5274], ["La", 0.8431, 0.6588, 0.4935], ["O", 0.0891, 0.8045, 0.2554], ["La", 0.4628, 0.5333, 0.6998], ["La", 0.739, 0.4414, 0.7447], ["O", 0.9566, 0.829, 0.3509], ["N", 0.0457, 0.852, 0.7644], ["O", 0.2094, 0.7552, 0.3914], ["La", 0.1967, 0.7037, 0.483], ["O", 0.5689, 0.9078, 0.8226], ["O", 0.7002, 0.9515, 0.5479], ["O", 0.9976, 0.5656, 0.7691], ["La", 0.07, 0.3713, 0.2691], ["N", 0.3441, 0.0361, 0.7491], ["La", 0.6288, 0.6069, 0.2306], ["La", 0.0152, 0.9578, 0.2677], ["O", 0.2927, 0.3117, 0.4726], ["O", 0.5616, 0.6693, 0.3071], ["O", 0.58, 0.4121, 0.6516], ["La", 0.7304, 0.8159, 0.624], ["N", 0.1836, 0.7606, 0.6991], ["Be", 0.1944, 0.9189, 0.7183], ["N", 0.8229, 0.1965, 0.2492], ["N", 0.6451, 0.1881, 0.7419], ["O", 0.94, 0.3326, 0.8643], ["O", 0.771, 0.4985, 0.4134], ["O", 0.2944, 0.5714, 0.7468], ["O", 0.7915, 0.852, 0.2361], ["O", 0.9069, 0.0343, 0.6611], ["La", 0.7141, 0.6529, 0.3649], ["La", 0.0968, 0.2187, 0.6118], ["La", 0.5182, 0.3217, 0.4339], ["O", 0.4763, 0.6199, 0.6011], ["N", 0.4927, 0.0214, 0.2833], ["La", 0.345, 0.2761, 0.3], ["O", 0.6418, 0.1416, 0.4193], ["Be", 0.7375, 0.5577, 0.646], ["La", 0.5662, 0.0905, 0.5224], ["O", 0.8718, 0.9885, 0.797], ["La", 0.019, 0.6043, 0.8587], ["O", 0.9446, 0.305, 0.632], ["O", 0.5187, 0.0659, 0.6143], ["La", 0.3125, 0.8729, 0.229], ["O", 0.5977, 0.6626, 0.8746], ["O", 0.1304, 0.6135, 0.598], ["La", 0.4001, 0.1687, 0.6629], ["O", 0.983, 0.2677, 0.7539], ["Be", 0.0832, 0.9578, 0.3775], ["N", 0.2319, 0.5524, 0.8843], ["Be", 0.375, 0.4689, 0.4483], ["Be", 0.3413, 0.6214, 0.2393], ["Be", 0.8881, 0.967, 0.4318], ["N", 0.5559, 0.868, 0.3914], ["La", 0.0787, 0.4966, 0.693], ["La", 0.8559, 0.3426, 0.4327], ["Be", 0.0666, 0.721, 0.7469], ["O", 0.262, 0.8067, 0.8459], ["O", 0.8273, 0.2184, 0.5195], ["N", 0.7778, 0.6317, 0.5834], ["La", 0.518, 0.3923, 0.8554], ["O", 0.3115, 0.2142, 0.5814], ["O", 0.2182, 0.0448, 0.3463], ["O", 0.9859, 0.0905, 0.5371], ["O", 0.4991, 0.182, 0.835], ["O", 0.1033, 0.2057, 0.3119], ["O", 0.9681, 0.524, 0.493], ["O", 0.4638, 0.7667, 0.2193], ["O", 0.5447, 0.5447, 0.4682], ["La", 0.6707, 0.2853, 0.2795], ["O", 0.4097, 0.839, 0.5247], ["O", 0.0273, 0.4075, 0.3612], ["La", 0.5653, 0.7724, 0.4792], ["O", 0.1567, 0.9894, 0.6659], ["Be", 0.4984, 0.1387, 0.7759], ["La", 0.1746, 0.3877, 0.8114], ["La", 0.4071, 0.9986, 0.3739], ["O", 0.5465, 0.4762, 0.7734], ["O", 0.7357, 0.6648, 0.693], ["La", 0.8713, 0.4186, 0.5742], ["La", 0.3848, 0.7796, 0.6136], ["N", 0.759, 0.5452, 0.288], ["N", 0.3208, 0.4609, 0.2359], ["O", 0.2527, 0.3032, 0.687], ["La", 0.7735, 0.1304, 0.8101], ["La", 0.7166, 0.1026, 0.668], ["H", 0.3331, 0.4183, 0.2018], ["H", 0.2377, 0.144, 0.1911], ["H", 0.4503, 0.251, 0.2054], ["H", 0.8364, 0.1588, 0.2135], ["H", 0.9532, 0.8253, 0.9099], ["H", 0.6534, 0.6822, 0.9064], ["H", 0.9666, 0.3292, 0.9004], ["H", 0.2359, 0.4788, 0.9084]]}, "definitions": "The barrier for holes is the channel's valence edge less the insulator's, and that for electrons is the insulator's conduction edge less the channel's. By our own rule, the glass's valence edge passes over one filled level for every 20 anions, which in oxides usually puts it 0.2 to 0.7 eV under the highest, and with nitrogen can put it further. Its conduction edge passes over up to as many empty levels that are spread over fewer than ten atoms.", "notes_on_the_results": {"why_null": "Most of this design's stacks have no gap, so charge can cross their interfaces and pin the line-up. The mean barriers are left null, as are those of each stack with no gap."}, "run_times": ["r²SCAN and HSE06 on the channel in our DFT code, 2 runs (3 to 12 atoms): 22 to 28 s each on 16 vCPUs (AMD EPYC, Intel Xeon).", "melt, quench and vibrations of the glass with PET-MAD, 6 runs (100 atoms): 1,671 to 2,107 s each on 4 vCPUs (AMD EPYC).", "r²SCAN relaxation of the glass in our DFT code, 6 runs (100 atoms): 109 to 633 s each on 16 vCPUs (AMD EPYC).", "levels of the glass in our DFT code, once with HSE06 and twice with dielectric-dependent PBE0, 6 runs (100 atoms): 277 to 577 s each on 16 vCPUs (AMD EPYC).", "melt and quench of the film with PET-MAD, 16 runs (123 atoms): 926 to 7,064 s each on 4 vCPUs (AMD EPYC, Intel Xeon).", "relaxation of the sheet on the film with PET-MAD and D3, 16 runs (159 atoms): 321 to 2,666 s each on 4 vCPUs (AMD EPYC, Intel Xeon).", "r²SCAN+rVV10 relaxation of the stack in our DFT code, 16 runs (159 atoms): 98 to 328 s each on 16 vCPUs (AMD EPYC, Intel Xeon)."]}